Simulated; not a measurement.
{"formula": "ErPdSn", "space_group": "P-62m", "property": "surface energy and work function", "of": {"face": "(1 0 -1 0)", "terminations": ["Sn, with Pd at 0.48 Å beneath it as cut", "ErPdSn, with Sn at 1.67 Å beneath it as cut"]}, "method": {"name": "r²SCAN on a slab", "program": "our DFT code", "known_error": "In our r²SCAN tests, work functions were 0.2 eV too low on average and up to 0.7 (37 faces of 16 crystals), and five elements' mean surface energies within 21% of measurement; compounds' are untested."}, "notes": ["The surface stress is rough: in our test on one face of a metal, it went from 0.8 to 1.9 N/m with the mesh and the thickness.", "The slab's two sides differ, so its energy and stress are their means, and any pair of numbers is in the order of the terminations.", "The slab is bare and stoichiometric. A learned potential (PET-OMat) chose its cut and starting positions, from which r²SCAN relaxed it, with its middle held. A reconstruction may have been missed, and no other thickness was tried.", "The values leave out spin–orbit coupling.", "The remaining notes are on the crystal's structure and ground state.", "Er is calculated as trivalent, with its 4f electrons held in the core, so their moment and levels are left out. Its PAW file is pslibrary's, regenerated with an added f projector that was set by agreement with VASP.", "The ground state's values with spin–orbit coupling are our DFT code's without it, plus the changes that VASP finds in r²SCAN, since our DFT code can't add it with our PAW files that hold 4f electrons in the core."], "values": {"mean_surface_energy_J_per_m2": 1.28, "work_function_eV": [4.67, 4.02], "mean_tensile_surface_stress_averaged_over_directions_N_per_m": 1.4, "outer_atoms_move_out_from_slab_middle_A": [{"Sn": 0.13}, {"Er": -0.2, "Pd": -0.21, "Sn": 0.24}]}, "structure": {"cell": {"a": 7.45, "c": 3.966}, "sites": [["Er", "3f", 0.4067, 0, 0], ["Pd", "1a", 0, 0, 0], ["Pd", "2d", "1/3", "2/3", 0.5], ["Sn", "3g", 0.7411, 0, 0.5]], "relaxed_in": "r²SCAN", "starting_structure": "a calculated one from the Materials Project", "slab": {"atoms": 18, "thickness_A": 12.9, "surface_cell": {"a": 3.97, "b": 7.45, "gamma": 90.0}}}, "ground_state": {"method": "r²SCAN", "program": "our DFT code", "energy_above_hull_meV_per_atom": 0, "magnetic_order_without_4f_moments": "none"}, "notes_on_the_results": {"notes": ["The cut breaks 13.5 Er–Sn (3.31 Å), 10.2 Er–Pd (3.01 to 3.03 Å), 10.2 Pd–Sn (2.77 to 2.80 Å) and 6.8 Sn–Sn (3.34 Å) bonds per nm², for the two new faces together.", "Another cut of this face gives 1.29 J/m²."]}, "run_times": {"this_property": ["The learned potential PET-OMat, first guess at the structure, which DFT may not use (9 atoms): 10 s on 4 vCPUs (AMD EPYC).", "The learned potential PET-OMat, screening and relaxations of candidate slabs, 3 runs (at most 112 atoms): from 35 s (1 face) to 2.5 min (11 faces) on 16 vCPUs, summing to 3.9 min.", "Our DFT code, r²SCAN relaxation in a fixed cell, 4 runs (cell with vacuum): from 21 s (27 atoms, 25 k-points, 5 steps) to 79 s (36 atoms, 25 k-points, 5 steps) on 16 vCPUs (AMD EPYC), summing to 3.5 min.", "Our DFT code, r²SCAN single point, 5 runs: from 30 s (27 atoms, 64 k-points, cell with vacuum) to 99 s (36 atoms, 49 k-points, cell with vacuum) on 16 vCPUs (AMD EPYC), summing to 5.2 min.", "Our DFT code, r²SCAN single point, 3 runs (9 atoms): from 37 s (1,088 k-points) to 2.3 min (1,232 k-points) on 4 vCPUs (AMD EPYC), summing to 5.1 min.", "Together these used 3.7 vCPU-hours.", "These runs were for 4 cuts of its faces together."]}}